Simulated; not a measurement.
{"formula": "NbO2", "space_group": "P2_1/c", "property": "point defect", "of": {"defect": "O vacancy", "site": ["O", "4e", 0.1242, 0.7281, 0.404]}, "method": {"name": "HSE06 supercell at one k-point, with the atoms held where r²SCAN left them after a search in PBEsol, and corrected for its size", "program": "VASP 6.6.1, with our DFT code for the band gap and the permittivities, and pydefect 0.10.1 for the correction", "known_error": "Seven anion vacancies' levels were 0.5 eV from measured ones on average."}, "notes": ["Charges from +2 to −2 were calculated, in a supercell of 72 atoms whose images lie 9.7 Å apart. There, at one mean-value k-point, away from Γ, VASP relaxed eleven defect structures with PBEsol, and then, with r²SCAN, the best at each charge that the defect held. A relaxation stops, often at its first step in the second functional, once it is predicted to gain under 4 meV more in the first or 8 meV in the second, and that gain is counted. One that runs out of steps may have up to 50 meV left. The size correction (after Kumagai and Oba) uses a static permittivity of 20 to 34 by axis. Of two sites it is on the one that is lowest at a charge of 0, by 0.16 eV in PBEsol. Its other charges were started only there, and on another site its levels may differ."], "caution": "Some of these results are doubtful; see the notes after them.", "values": {"host_band_gap_eV": 1.18, "stable_charges": [1, 0], "further_charges_may_be_stable": true, "transition_levels": [{"charges": "+1/0", "above_valence_band_eV": 0.62, "below_conduction_band_eV": 0.56}]}, "structure": {"cell": {"a": 5.692, "b": 4.845, "c": 5.7, "beta": 116.53}, "sites": [["Nb", "4e", 0.2309, 0.0227, 0.2156], ["O", "4e", 0.1242, 0.7281, 0.404], ["O", "4e", 0.4045, 0.1997, 0.6083]], "relaxed_in": "r²SCAN", "starting_structure": "a calculated one from the Open Quantum Materials Database"}, "ground_state": {"method": "r²SCAN", "program": "our DFT code", "energy_above_hull_meV_per_atom": 0, "magnetic_order": "none"}, "notes_on_the_results": {"notes": ["VASP then ran HSE06 on two of the defect's structures and on the perfect cell, with the atoms held. Those are the states that were stable in r²SCAN or might become so, and the hybrid hasn't tested any other charge. The valence-band top is the perfect cell's highest level, moved by r²SCAN's step from its k-point to the true top, and the gap of 1.2 eV is HSE06's by our DFT code.", "As the Fermi level rises through the gap, the defect's charge seems to go from +1 to 0. (+1/0) lies 0.62 eV above the valence-band top and 0.56 eV below the conduction-band bottom. No negative state was found to be stable in the gap.", "Counting from the valence-band top, the study from r²SCAN's energies, in the same gap, has (+1/0) at 0.61 eV.", "At a charge of 0, its 3 nearest Nb (at first 2.01 to 2.08 Å away) move about 0.1 Å inwards. At a charge of +1, with one unpaired electron and 48% of the atoms' spin on one Nb, its 3 nearest Nb (at first 2.01 to 2.08 Å away) move by under 0.05 Å on average.", "The study in r²SCAN has these doubts, which the hybrid hasn't tested. A separate search, for the crystal's doping limits, found this defect lower, with a formation energy at the valence-band top of −0.28 eV at a charge of +4, 1.06 eV at +2 and 3.05 eV at −1, though perhaps on another site. So a stable charge or a level may be missing or wrong here.", "Another form of this crystal is 1 meV per atom lower, so this one may be unstable to a distortion that this supercell can't hold.", "The remaining notes are on the crystal's structure and ground state.", "In r²SCAN, a gap as narrow as this crystal's is often half the real one, or less."]}, "run_times": {"this_property": ["Our DFT code, r²SCAN single point (12 atoms, 64 k-points): 7 s on 4 vCPUs (AMD EPYC).", "Our DFT code, HSE06 single point with band energies (12 atoms, 126 k-points, bands at 3 k-points): 90 s on 16 vCPUs (AMD EPYC).", "Our DFT code, r²SCAN single point with band energies (12 atoms, 126 k-points, bands at 4 k-points): 9 s on 4 vCPUs (AMD EPYC).", "Our DFT code, r²SCAN DFPT Γ-point phonons, permittivity and Born charges with their ground state (12 atoms, 160 k-points, further k-points of its own for the field's response): 63 s on 16 vCPUs (AMD EPYC).", "pydefect, finite-size charge corrections, 11 runs: 2 to 3 s each on 4 vCPUs (AMD EPYC), summing to 27 s.", "Its runs, timed or not, include those on the perfect crystal, and the semilocal search for the defect's structures."]}}